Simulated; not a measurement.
{"series": "a molecule that passivates one dangling bond and frees an H atom (at H110, a dangling bond on Si, backed by three Si) in a stack of SiO₂ on Si(001) (model 3), by the molecule", "what_changes": "the molecule", "about": "These values are gathered from the members' own records, and the series may have further members that aren't given here. A pair of members is compared in the methods that have both. The methods disagree on it if two put it in opposite orders, each by more than any stated margin, and it's otherwise too close to tell if one is within that margin. Signs are counted likewise. A percentage is null where the mean size is within the margin. Agreement between methods doesn't show that they're right.", "quantities": [{"quantity": "the barrier from the start, in eV", "methods_and_checks": ["Plane-wave PAW DFT, with waves that fade out about a cutoff of 510 eV and end at 561, the one k-point (¼, ¼, ¼) and 0.01 eV of Gaussian smearing. A learned potential proposed each route, and r²SCAN and HSE06 each relaxed its ends and its elastic band, unless a member's note says otherwise. The other hybrids are single points on HSE06's path, and the other functionals on r²SCAN's. Each member has its own lowest route, so the partner atoms can differ, as well as what the series changes. A route has a start and an end. Each is this route's own local minimum, with the reactants or the products side by side, and their lowest form can lie well under it. A site alone was relaxed once from the clean stack's structure, with no search for lower forms. Against 10 measured activation energies of H₂'s reaction with dangling bonds and of the H's loss, with zero-point terms, HSE06 was 0.35 eV off on average (16% of their size). That missed our marks, but beat predicting no change between like cases. The others' mean misses were: HISS 0.36 eV (17%), r²SCAN 0.39 eV (18%). At the Si and Ge of a channel, its barriers counted from H₂ in the gas were on average 0.33 eV too low (21%), and its energies to free an H atom 0.48 eV too high (18%). Some of the measured barriers count from H₂ dissolved in the oxide, which could move that first error by 0.1 eV (6%) either way. Those are all in Si, SiGe, SiC or SiO₂, and no other material's, passivant's or step's energy was checked. On SiO₂ on Si(001) (model 3): The disorder of so small a cell leaves a built-in field of about 0.5 V/nm in the film, in HSE06, which shifts its levels with depth."], "members": [{"member": "HCl", "note": "In HSE06 and r²SCAN the start reacted as it relaxed, so it was relaxed again with Si7–Cl209 held apart, at about a learned potential's distance. It is no minimum, and energies that count from it depend on that distance. In HSE06 and r²SCAN the H that is given off ends bonded to Si7 and Si16, and not as a free atom. In HSE06 and r²SCAN an atom over 5 Å away moves by over 0.4 Å between the ends, so the energies may include a change in the stack itself.", "HSE06": 0.58, "HISS": 0.55, "LC-ωPBE": 0.5, "r²SCAN": 0.51, "r²SCAN+rVV10": 0.51, "RPBE": 0.59}, {"member": "HF", "note": "In HSE06 and r²SCAN the H that is given off ends bonded to Si7 and Si15, and not as a free atom. In r²SCAN another route's end, with the products placed otherwise, lies 0.09 eV under this one's, so the barrier from there is that much higher.", "HSE06": 1.1, "HISS": 1.26, "LC-ωPBE": 1.3, "r²SCAN": 1.04, "r²SCAN+rVV10": 1.05, "RPBE": 0.92}, {"member": "H₂", "note": "In HSE06 the end lies under 0.03 eV below the top, and so is hardly a minimum. In r²SCAN the end reacted as it relaxed, so it was relaxed again with H209–H210 held apart, at about a learned potential's distance. It is no minimum, and energies that count from it depend on that distance. In r²SCAN the program warned that the band's barrier is doubtful. In r²SCAN no point of the path is higher than its end, which stands for the top.", "HSE06": 1.09, "HISS": 1.05, "LC-ωPBE": 0.98, "r²SCAN": 1.09, "r²SCAN+rVV10": 1.07, "RPBE": 1.22}, {"member": "H₂O", "note": "In HSE06 and r²SCAN the step between the relaxed ends differs from its name, as Si7–O209 is bonded at both ends. In HSE06 the H that is given off ends bonded to Si7 and Si15, and not as a free atom. In r²SCAN the H that is given off ends bonded to Si15, and not as a free atom. In r²SCAN the program warned that an end may lie above its minimum, which would make the barrier from it too low. In r²SCAN the path dips at least 0.06 eV under its end on that side of the top, so the barrier from that dip is higher. In r²SCAN another route's start, with the reactants placed otherwise, lies 0.09 eV under this one's, so the barrier from there is that much higher. In r²SCAN another route's end, with the products placed otherwise, lies 0.12 eV under this one's, so the barrier from there is that much higher. The two paths differ in whether Si7–Si15 and Si7–H211 change, so some of the functionals' spread may come from that.", "HSE06": 0.97, "HISS": 1.04, "LC-ωPBE": 0.9, "r²SCAN": 0.86, "r²SCAN+rVV10": 0.87, "RPBE": 0.89}], "agreement": {"margin": 0.05, "all methods": {"on_each_member's_sign": {"agree": 4, "disagree": 0}, "on_each_pair's_order": {"agree": 3, "disagree": 1, "too_close_to_tell": 2}}, "HISS against HSE06": {"on_each_member's_sign": {"agree": 4, "disagree": 0}, "on_each_pair's_order": {"agree": 4, "disagree": 0, "too_close_to_tell": 2}, "mean_difference": 0.04, "mean_absolute_difference_as_percent_of_the_mean_size": 8.0, "mean_absolute_difference_in_changes_between_members_as_percent_of_their_mean_size": 41.7}, "LC-ωPBE against HSE06": {"on_each_member's_sign": {"agree": 4, "disagree": 0}, "on_each_pair's_order": {"agree": 5, "disagree": 0, "too_close_to_tell": 1}, "mean_difference": -0.015, "mean_absolute_difference_as_percent_of_the_mean_size": 12.3, "mean_absolute_difference_in_changes_between_members_as_percent_of_their_mean_size": 56.0}, "r²SCAN against HSE06": {"on_each_member's_sign": {"agree": 4, "disagree": 0}, "on_each_pair's_order": {"agree": 5, "disagree": 0, "too_close_to_tell": 1}, "mean_difference": -0.06, "mean_absolute_difference_as_percent_of_the_mean_size": 6.4, "mean_absolute_difference_in_changes_between_members_as_percent_of_their_mean_size": 20.2}, "r²SCAN+rVV10 against HSE06": {"on_each_member's_sign": {"agree": 4, "disagree": 0}, "on_each_pair's_order": {"agree": 5, "disagree": 0, "too_close_to_tell": 1}, "mean_difference": -0.06, "mean_absolute_difference_as_percent_of_the_mean_size": 6.4, "mean_absolute_difference_in_changes_between_members_as_percent_of_their_mean_size": 15.5}, "RPBE against HSE06": {"on_each_member's_sign": {"agree": 4, "disagree": 0}, "on_each_pair's_order": {"agree": 4, "disagree": 0, "too_close_to_tell": 2}, "mean_difference": -0.03, "mean_absolute_difference_as_percent_of_the_mean_size": 10.7, "mean_absolute_difference_in_changes_between_members_as_percent_of_their_mean_size": 60.7}}}, {"quantity": "the reverse barrier, in eV", "methods_and_checks": ["Plane-wave PAW DFT, with waves that fade out about a cutoff of 510 eV and end at 561, the one k-point (¼, ¼, ¼) and 0.01 eV of Gaussian smearing. A learned potential proposed each route, and r²SCAN and HSE06 each relaxed its ends and its elastic band, unless a member's note says otherwise. The other hybrids are single points on HSE06's path, and the other functionals on r²SCAN's. Each member has its own lowest route, so the partner atoms can differ, as well as what the series changes. A route has a start and an end. Each is this route's own local minimum, with the reactants or the products side by side, and their lowest form can lie well under it. A site alone was relaxed once from the clean stack's structure, with no search for lower forms. Against 10 measured activation energies of H₂'s reaction with dangling bonds and of the H's loss, with zero-point terms, HSE06 was 0.35 eV off on average (16% of their size). That missed our marks, but beat predicting no change between like cases. The others' mean misses were: HISS 0.36 eV (17%), r²SCAN 0.39 eV (18%). At the Si and Ge of a channel, its barriers counted from H₂ in the gas were on average 0.33 eV too low (21%), and its energies to free an H atom 0.48 eV too high (18%). Some of the measured barriers count from H₂ dissolved in the oxide, which could move that first error by 0.1 eV (6%) either way. Those are all in Si, SiGe, SiC or SiO₂, and no other material's, passivant's or step's energy was checked. On SiO₂ on Si(001) (model 3): The disorder of so small a cell leaves a built-in field of about 0.5 V/nm in the film, in HSE06, which shifts its levels with depth."], "members": [{"member": "HCl", "note": "In HSE06 and r²SCAN the start reacted as it relaxed, so it was relaxed again with Si7–Cl209 held apart, at about a learned potential's distance. It is no minimum, and energies that count from it depend on that distance. In HSE06 and r²SCAN the H that is given off ends bonded to Si7 and Si16, and not as a free atom. In HSE06 and r²SCAN an atom over 5 Å away moves by over 0.4 Å between the ends, so the energies may include a change in the stack itself.", "HSE06": 1.1, "HISS": 1.17, "LC-ωPBE": 1.06, "r²SCAN": 1.1, "r²SCAN+rVV10": 1.08, "RPBE": 1.02}, {"member": "HF", "note": "In HSE06 and r²SCAN the H that is given off ends bonded to Si7 and Si15, and not as a free atom. In r²SCAN another route's end, with the products placed otherwise, lies 0.09 eV under this one's, so the barrier from there is that much higher.", "HSE06": 1.35, "HISS": 1.56, "LC-ωPBE": 1.51, "r²SCAN": 1.41, "r²SCAN+rVV10": 1.38, "RPBE": 1.17}, {"member": "H₂", "note": "In HSE06 the end lies under 0.03 eV below the top, and so is hardly a minimum. In r²SCAN the end reacted as it relaxed, so it was relaxed again with H209–H210 held apart, at about a learned potential's distance. It is no minimum, and energies that count from it depend on that distance. In r²SCAN the program warned that the band's barrier is doubtful. In r²SCAN no point of the path is higher than its end, which stands for the top.", "HSE06": 0.01, "HISS": 0.03, "LC-ωPBE": 0.04, "r²SCAN": 0.0, "r²SCAN+rVV10": 0.0, "RPBE": 0.0}, {"member": "H₂O", "note": "In HSE06 and r²SCAN the step between the relaxed ends differs from its name, as Si7–O209 is bonded at both ends. In HSE06 the H that is given off ends bonded to Si7 and Si15, and not as a free atom. In r²SCAN the H that is given off ends bonded to Si15, and not as a free atom. In r²SCAN the program warned that an end may lie above its minimum, which would make the barrier from it too low. In r²SCAN the path dips at least 0.06 eV under its end on that side of the top, so the barrier from that dip is higher. In r²SCAN another route's start, with the reactants placed otherwise, lies 0.09 eV under this one's, so the barrier from there is that much higher. In r²SCAN another route's end, with the products placed otherwise, lies 0.12 eV under this one's, so the barrier from there is that much higher. The two paths differ in whether Si7–Si15 and Si7–H211 change, so some of the functionals' spread may come from that.", "HSE06": 0.91, "HISS": 1.07, "LC-ωPBE": 0.95, "r²SCAN": 0.82, "r²SCAN+rVV10": 0.8, "RPBE": 0.7}, {"member": "NH₃", "note": "In HSE06 and r²SCAN the step between the relaxed ends differs from its name, as Si7–N209 is bonded at both ends. In HSE06 and r²SCAN the H that is given off ends bonded to Si7 and Si15, and not as a free atom. In r²SCAN another route's end, with the products placed otherwise, lies 0.18 eV under this one's, so the barrier from there is that much higher.", "HSE06": 0.72, "HISS": 0.87, "LC-ωPBE": 0.78, "r²SCAN": 0.75, "r²SCAN+rVV10": 0.74, "RPBE": 0.59}], "agreement": {"margin": 0.05, "all methods": {"on_each_member's_sign": {"agree": 4, "disagree": 0, "too_close_to_tell": 1}, "on_each_pair's_order": {"agree": 10, "disagree": 0}}, "HISS against HSE06": {"on_each_member's_sign": {"agree": 4, "disagree": 0, "too_close_to_tell": 1}, "on_each_pair's_order": {"agree": 10, "disagree": 0}, "mean_difference": 0.122, "mean_absolute_difference_as_percent_of_the_mean_size": 14.9, "mean_absolute_difference_in_changes_between_members_as_percent_of_their_mean_size": 15.4}, "LC-ωPBE against HSE06": {"on_each_member's_sign": {"agree": 4, "disagree": 0, "too_close_to_tell": 1}, "on_each_pair's_order": {"agree": 10, "disagree": 0}, "mean_difference": 0.05, "mean_absolute_difference_as_percent_of_the_mean_size": 8.1, "mean_absolute_difference_in_changes_between_members_as_percent_of_their_mean_size": 14.1}, "r²SCAN against HSE06": {"on_each_member's_sign": {"agree": 4, "disagree": 0, "too_close_to_tell": 1}, "on_each_pair's_order": {"agree": 10, "disagree": 0}, "mean_difference": -0.002, "mean_absolute_difference_as_percent_of_the_mean_size": 4.6, "mean_absolute_difference_in_changes_between_members_as_percent_of_their_mean_size": 11.1}, "r²SCAN+rVV10 against HSE06": {"on_each_member's_sign": {"agree": 4, "disagree": 0, "too_close_to_tell": 1}, "on_each_pair's_order": {"agree": 10, "disagree": 0}, "mean_difference": -0.018, "mean_absolute_difference_as_percent_of_the_mean_size": 4.6, "mean_absolute_difference_in_changes_between_members_as_percent_of_their_mean_size": 10.5}, "RPBE against HSE06": {"on_each_member's_sign": {"agree": 4, "disagree": 0, "too_close_to_tell": 1}, "on_each_pair's_order": {"agree": 10, "disagree": 0}, "mean_difference": -0.122, "mean_absolute_difference_as_percent_of_the_mean_size": 14.9, "mean_absolute_difference_in_changes_between_members_as_percent_of_their_mean_size": 16.3}}}, {"quantity": "the reaction energy, in eV", "methods_and_checks": ["Plane-wave PAW DFT, with waves that fade out about a cutoff of 510 eV and end at 561, the one k-point (¼, ¼, ¼) and 0.01 eV of Gaussian smearing. A learned potential proposed each route, and r²SCAN and HSE06 each relaxed its ends and its elastic band, unless a member's note says otherwise. The other hybrids are single points on HSE06's path, and the other functionals on r²SCAN's. Each member has its own lowest route, so the partner atoms can differ, as well as what the series changes. A route has a start and an end. Each is this route's own local minimum, with the reactants or the products side by side, and their lowest form can lie well under it. A site alone was relaxed once from the clean stack's structure, with no search for lower forms. Against 10 measured activation energies of H₂'s reaction with dangling bonds and of the H's loss, with zero-point terms, HSE06 was 0.35 eV off on average (16% of their size). That missed our marks, but beat predicting no change between like cases. The others' mean misses were: HISS 0.36 eV (17%), r²SCAN 0.39 eV (18%). At the Si and Ge of a channel, its barriers counted from H₂ in the gas were on average 0.33 eV too low (21%), and its energies to free an H atom 0.48 eV too high (18%). Some of the measured barriers count from H₂ dissolved in the oxide, which could move that first error by 0.1 eV (6%) either way. Those are all in Si, SiGe, SiC or SiO₂, and no other material's, passivant's or step's energy was checked. On SiO₂ on Si(001) (model 3): The disorder of so small a cell leaves a built-in field of about 0.5 V/nm in the film, in HSE06, which shifts its levels with depth."], "members": [{"member": "HCl", "note": "In HSE06 and r²SCAN the start reacted as it relaxed, so it was relaxed again with Si7–Cl209 held apart, at about a learned potential's distance. It is no minimum, and energies that count from it depend on that distance. In HSE06 and r²SCAN the H that is given off ends bonded to Si7 and Si16, and not as a free atom. In HSE06 and r²SCAN an atom over 5 Å away moves by over 0.4 Å between the ends, so the energies may include a change in the stack itself.", "HSE06": -0.52, "HISS": -0.62, "LC-ωPBE": -0.56, "r²SCAN": -0.6, "r²SCAN+rVV10": -0.57, "RPBE": -0.44}, {"member": "HF", "note": "In HSE06 and r²SCAN the H that is given off ends bonded to Si7 and Si15, and not as a free atom. In r²SCAN another route's end, with the products placed otherwise, lies 0.09 eV under this one's, so the barrier from there is that much higher.", "HSE06": -0.25, "HISS": -0.29, "LC-ωPBE": -0.21, "r²SCAN": -0.37, "r²SCAN+rVV10": -0.34, "RPBE": -0.25}, {"member": "H₂", "note": "In HSE06 the end lies under 0.03 eV below the top, and so is hardly a minimum. In r²SCAN the end reacted as it relaxed, so it was relaxed again with H209–H210 held apart, at about a learned potential's distance. It is no minimum, and energies that count from it depend on that distance. In r²SCAN the program warned that the band's barrier is doubtful. In r²SCAN no point of the path is higher than its end, which stands for the top.", "HSE06": 1.08, "HISS": 1.02, "LC-ωPBE": 0.94, "r²SCAN": 1.09, "r²SCAN+rVV10": 1.07, "RPBE": 1.22}, {"member": "H₂O", "note": "In HSE06 and r²SCAN the step between the relaxed ends differs from its name, as Si7–O209 is bonded at both ends. In HSE06 the H that is given off ends bonded to Si7 and Si15, and not as a free atom. In r²SCAN the H that is given off ends bonded to Si15, and not as a free atom. In r²SCAN the program warned that an end may lie above its minimum, which would make the barrier from it too low. In r²SCAN the path dips at least 0.06 eV under its end on that side of the top, so the barrier from that dip is higher. In r²SCAN another route's start, with the reactants placed otherwise, lies 0.09 eV under this one's, so the barrier from there is that much higher. In r²SCAN another route's end, with the products placed otherwise, lies 0.12 eV under this one's, so the barrier from there is that much higher. The two paths differ in whether Si7–Si15 and Si7–H211 change, so some of the functionals' spread may come from that.", "HSE06": 0.06, "HISS": -0.03, "LC-ωPBE": -0.04, "r²SCAN": 0.04, "r²SCAN+rVV10": 0.06, "RPBE": 0.19}], "agreement": {"margin": 0.05, "all methods": {"on_each_member's_sign": {"agree": 3, "disagree": 0, "too_close_to_tell": 1}, "on_each_pair's_order": {"agree": 6, "disagree": 0}}, "HISS against HSE06": {"on_each_member's_sign": {"agree": 3, "disagree": 0, "too_close_to_tell": 1}, "on_each_pair's_order": {"agree": 6, "disagree": 0}, "mean_difference": -0.0725, "mean_absolute_difference_as_percent_of_the_mean_size": 15.2, "mean_absolute_difference_in_changes_between_members_as_percent_of_their_mean_size": 4.1}, "LC-ωPBE against HSE06": {"on_each_member's_sign": {"agree": 3, "disagree": 0, "too_close_to_tell": 1}, "on_each_pair's_order": {"agree": 6, "disagree": 0}, "mean_difference": -0.06, "mean_absolute_difference_as_percent_of_the_mean_size": 16.8, "mean_absolute_difference_in_changes_between_members_as_percent_of_their_mean_size": 11.7}, "r²SCAN against HSE06": {"on_each_member's_sign": {"agree": 3, "disagree": 0, "too_close_to_tell": 1}, "on_each_pair's_order": {"agree": 6, "disagree": 0}, "mean_difference": -0.0525, "mean_absolute_difference_as_percent_of_the_mean_size": 12.0, "mean_absolute_difference_in_changes_between_members_as_percent_of_their_mean_size": 8.8}, "r²SCAN+rVV10 against HSE06": {"on_each_member's_sign": {"agree": 4, "disagree": 0}, "on_each_pair's_order": {"agree": 6, "disagree": 0}, "mean_difference": -0.0375, "mean_absolute_difference_as_percent_of_the_mean_size": 7.9, "mean_absolute_difference_in_changes_between_members_as_percent_of_their_mean_size": 6.1}, "RPBE against HSE06": {"on_each_member's_sign": {"agree": 4, "disagree": 0}, "on_each_pair's_order": {"agree": 6, "disagree": 0}, "mean_difference": 0.0875, "mean_absolute_difference_as_percent_of_the_mean_size": 18.3, "mean_absolute_difference_in_changes_between_members_as_percent_of_their_mean_size": 9.2}}}, {"quantity": "the top's height over the separated reactants, with the site neutral, any molecule in the gas and any carrier at the band edge of Si, in eV", "methods_and_checks": ["Plane-wave PAW DFT, with waves that fade out about a cutoff of 510 eV and end at 561, the one k-point (¼, ¼, ¼) and 0.01 eV of Gaussian smearing. A learned potential proposed each route, and r²SCAN and HSE06 each relaxed its ends and its elastic band, unless a member's note says otherwise. The other hybrids are single points on HSE06's path, and the other functionals on r²SCAN's. Each member has its own lowest route, so the partner atoms can differ, as well as what the series changes. A route has a start and an end. Each is this route's own local minimum, with the reactants or the products side by side, and their lowest form can lie well under it. A site alone was relaxed once from the clean stack's structure, with no search for lower forms. Against 10 measured activation energies of H₂'s reaction with dangling bonds and of the H's loss, with zero-point terms, HSE06 was 0.35 eV off on average (16% of their size). That missed our marks, but beat predicting no change between like cases. The others' mean misses were: HISS 0.36 eV (17%), r²SCAN 0.39 eV (18%). At the Si and Ge of a channel, its barriers counted from H₂ in the gas were on average 0.33 eV too low (21%), and its energies to free an H atom 0.48 eV too high (18%). Some of the measured barriers count from H₂ dissolved in the oxide, which could move that first error by 0.1 eV (6%) either way. Those are all in Si, SiGe, SiC or SiO₂, and no other material's, passivant's or step's energy was checked. On SiO₂ on Si(001) (model 3): The disorder of so small a cell leaves a built-in field of about 0.5 V/nm in the film, in HSE06, which shifts its levels with depth."], "members": [{"member": "HCl", "note": "In HSE06 and r²SCAN the start reacted as it relaxed, so it was relaxed again with Si7–Cl209 held apart, at about a learned potential's distance. It is no minimum, and energies that count from it depend on that distance. In HSE06 and r²SCAN the H that is given off ends bonded to Si7 and Si16, and not as a free atom. In HSE06 and r²SCAN an atom over 5 Å away moves by over 0.4 Å between the ends, so the energies may include a change in the stack itself.", "HSE06": 1.61, "HISS": 1.59, "LC-ωPBE": 1.67, "r²SCAN": 1.33, "r²SCAN+rVV10": 1.05, "RPBE": 2.12}, {"member": "HF", "note": "In HSE06 and r²SCAN the H that is given off ends bonded to Si7 and Si15, and not as a free atom. In r²SCAN another route's end, with the products placed otherwise, lies 0.09 eV under this one's, so the barrier from there is that much higher.", "HSE06": 1.14, "HISS": 1.27, "LC-ωPBE": 1.35, "r²SCAN": 0.91, "r²SCAN+rVV10": 0.77, "RPBE": 1.3}, {"member": "H₂", "note": "In HSE06 the end lies under 0.03 eV below the top, and so is hardly a minimum. In r²SCAN the end reacted as it relaxed, so it was relaxed again with H209–H210 held apart, at about a learned potential's distance. It is no minimum, and energies that count from it depend on that distance. In r²SCAN the program warned that the band's barrier is doubtful. In r²SCAN no point of the path is higher than its end, which stands for the top.", "HSE06": 1.38, "HISS": 1.3, "LC-ωPBE": 1.28, "r²SCAN": 1.33, "r²SCAN+rVV10": 1.23, "RPBE": 1.77}, {"member": "H₂O", "note": "In HSE06 and r²SCAN the step between the relaxed ends differs from its name, as Si7–O209 is bonded at both ends. In HSE06 the H that is given off ends bonded to Si7 and Si15, and not as a free atom. In r²SCAN the H that is given off ends bonded to Si15, and not as a free atom. In r²SCAN the program warned that an end may lie above its minimum, which would make the barrier from it too low. In r²SCAN the path dips at least 0.06 eV under its end on that side of the top, so the barrier from that dip is higher. In r²SCAN another route's start, with the reactants placed otherwise, lies 0.09 eV under this one's, so the barrier from there is that much higher. In r²SCAN another route's end, with the products placed otherwise, lies 0.12 eV under this one's, so the barrier from there is that much higher. The two paths differ in whether Si7–Si15 and Si7–H211 change, so some of the functionals' spread may come from that.", "HSE06": 1.05, "HISS": 1.18, "LC-ωPBE": 1.28, "r²SCAN": 0.78, "r²SCAN+rVV10": 0.58, "RPBE": 1.32}, {"member": "NH₃", "note": "In HSE06 and r²SCAN the step between the relaxed ends differs from its name, as Si7–N209 is bonded at both ends. In HSE06 and r²SCAN the H that is given off ends bonded to Si7 and Si15, and not as a free atom. In r²SCAN another route's end, with the products placed otherwise, lies 0.18 eV under this one's, so the barrier from there is that much higher.", "HSE06": 1.42, "HISS": 1.54, "LC-ωPBE": 1.65, "r²SCAN": 1.17, "r²SCAN+rVV10": 0.93, "RPBE": 1.81}], "agreement": {"margin": 0.05, "all methods": {"on_each_member's_sign": {"agree": 5, "disagree": 0}, "on_each_pair's_order": {"agree": 4, "disagree": 3, "too_close_to_tell": 3}}, "HISS against HSE06": {"on_each_member's_sign": {"agree": 5, "disagree": 0}, "on_each_pair's_order": {"agree": 7, "disagree": 0, "too_close_to_tell": 3}, "mean_difference": 0.056, "mean_absolute_difference_as_percent_of_the_mean_size": 7.3, "mean_absolute_difference_in_changes_between_members_as_percent_of_their_mean_size": 40.7}, "LC-ωPBE against HSE06": {"on_each_member's_sign": {"agree": 5, "disagree": 0}, "on_each_pair's_order": {"agree": 6, "disagree": 1, "too_close_to_tell": 3}, "mean_difference": 0.126, "mean_absolute_difference_as_percent_of_the_mean_size": 12.6, "mean_absolute_difference_in_changes_between_members_as_percent_of_their_mean_size": 59.3}, "r²SCAN against HSE06": {"on_each_member's_sign": {"agree": 5, "disagree": 0}, "on_each_pair's_order": {"agree": 8, "disagree": 0, "too_close_to_tell": 2}, "mean_difference": -0.216, "mean_absolute_difference_as_percent_of_the_mean_size": 16.4, "mean_absolute_difference_in_changes_between_members_as_percent_of_their_mean_size": 35.7}, "r²SCAN+rVV10 against HSE06": {"on_each_member's_sign": {"agree": 5, "disagree": 0}, "on_each_pair's_order": {"agree": 8, "disagree": 1, "too_close_to_tell": 1}, "mean_difference": -0.408, "mean_absolute_difference_as_percent_of_the_mean_size": 30.9, "mean_absolute_difference_in_changes_between_members_as_percent_of_their_mean_size": 67.1}, "RPBE against HSE06": {"on_each_member's_sign": {"agree": 5, "disagree": 0}, "on_each_pair's_order": {"agree": 8, "disagree": 0, "too_close_to_tell": 2}, "mean_difference": 0.344, "mean_absolute_difference_as_percent_of_the_mean_size": 26.1, "mean_absolute_difference_in_changes_between_members_as_percent_of_their_mean_size": 58.6}}}, {"quantity": "the reaction energy between the separated reactants and products, in eV", "methods_and_checks": ["Plane-wave PAW DFT, with waves that fade out about a cutoff of 510 eV and end at 561, the one k-point (¼, ¼, ¼) and 0.01 eV of Gaussian smearing. A learned potential proposed each route, and r²SCAN and HSE06 each relaxed its ends and its elastic band, unless a member's note says otherwise. The other hybrids are single points on HSE06's path, and the other functionals on r²SCAN's. Each member has its own lowest route, so the partner atoms can differ, as well as what the series changes. A route has a start and an end. Each is this route's own local minimum, with the reactants or the products side by side, and their lowest form can lie well under it. A site alone was relaxed once from the clean stack's structure, with no search for lower forms. Against 10 measured activation energies of H₂'s reaction with dangling bonds and of the H's loss, with zero-point terms, HSE06 was 0.35 eV off on average (16% of their size). That missed our marks, but beat predicting no change between like cases. The others' mean misses were: HISS 0.36 eV (17%), r²SCAN 0.39 eV (18%). At the Si and Ge of a channel, its barriers counted from H₂ in the gas were on average 0.33 eV too low (21%), and its energies to free an H atom 0.48 eV too high (18%). Some of the measured barriers count from H₂ dissolved in the oxide, which could move that first error by 0.1 eV (6%) either way. Those are all in Si, SiGe, SiC or SiO₂, and no other material's, passivant's or step's energy was checked. On SiO₂ on Si(001) (model 3): The disorder of so small a cell leaves a built-in field of about 0.5 V/nm in the film, in HSE06, which shifts its levels with depth."], "members": [{"member": "HCl", "note": "In HSE06 and r²SCAN the start reacted as it relaxed, so it was relaxed again with Si7–Cl209 held apart, at about a learned potential's distance. It is no minimum, and energies that count from it depend on that distance. In HSE06 and r²SCAN the H that is given off ends bonded to Si7 and Si16, and not as a free atom. In HSE06 and r²SCAN an atom over 5 Å away moves by over 0.4 Å between the ends, so the energies may include a change in the stack itself.", "HSE06": 1.27, "HISS": 1.15, "LC-ωPBE": 1.14, "r²SCAN": 1.16, "r²SCAN+rVV10": 0.94, "RPBE": 1.78}, {"member": "HF", "note": "In HSE06 and r²SCAN the H that is given off ends bonded to Si7 and Si15, and not as a free atom. In r²SCAN another route's end, with the products placed otherwise, lies 0.09 eV under this one's, so the barrier from there is that much higher.", "HSE06": 0.45, "HISS": 0.34, "LC-ωPBE": 0.29, "r²SCAN": 0.35, "r²SCAN+rVV10": 0.27, "RPBE": 0.74}, {"member": "H₂", "note": "In HSE06 the end lies under 0.03 eV below the top, and so is hardly a minimum. In r²SCAN the end reacted as it relaxed, so it was relaxed again with H209–H210 held apart, at about a learned potential's distance. It is no minimum, and energies that count from it depend on that distance. In r²SCAN the program warned that the band's barrier is doubtful. In r²SCAN no point of the path is higher than its end, which stands for the top.", "HSE06": 1.17, "HISS": 1.09, "LC-ωPBE": 1.03, "r²SCAN": 1.28, "r²SCAN+rVV10": 1.25, "RPBE": 1.4}], "agreement": {"margin": 0.05, "all methods": {"on_each_member's_sign": {"agree": 3, "disagree": 0}, "on_each_pair's_order": {"agree": 2, "disagree": 1}}, "HISS against HSE06": {"on_each_member's_sign": {"agree": 3, "disagree": 0}, "on_each_pair's_order": {"agree": 3, "disagree": 0}, "mean_difference": -0.103, "mean_absolute_difference_as_percent_of_the_mean_size": 10.7, "mean_absolute_difference_in_changes_between_members_as_percent_of_their_mean_size": 4.9}, "LC-ωPBE against HSE06": {"on_each_member's_sign": {"agree": 3, "disagree": 0}, "on_each_pair's_order": {"agree": 3, "disagree": 0}, "mean_difference": -0.143, "mean_absolute_difference_as_percent_of_the_mean_size": 14.9, "mean_absolute_difference_in_changes_between_members_as_percent_of_their_mean_size": 3.7}, "r²SCAN against HSE06": {"on_each_member's_sign": {"agree": 3, "disagree": 0}, "on_each_pair's_order": {"agree": 2, "disagree": 1}, "mean_difference": -0.0333, "mean_absolute_difference_as_percent_of_the_mean_size": 11.1, "mean_absolute_difference_in_changes_between_members_as_percent_of_their_mean_size": 26.8}, "r²SCAN+rVV10 against HSE06": {"on_each_member's_sign": {"agree": 3, "disagree": 0}, "on_each_pair's_order": {"agree": 2, "disagree": 1}, "mean_difference": -0.143, "mean_absolute_difference_as_percent_of_the_mean_size": 20.4, "mean_absolute_difference_in_changes_between_members_as_percent_of_their_mean_size": 50.0}, "RPBE against HSE06": {"on_each_member's_sign": {"agree": 3, "disagree": 0}, "on_each_pair's_order": {"agree": 3, "disagree": 0}, "mean_difference": 0.343, "mean_absolute_difference_as_percent_of_the_mean_size": 35.6, "mean_absolute_difference_in_changes_between_members_as_percent_of_their_mean_size": 34.1}}}]}